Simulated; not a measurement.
{"formula": "Li2CO3", "space_group": "C2/c", "property": "relaxed structure and ground state", "method": {"name": "PBE+D3", "program": "dft", "in_general": "The crystal is relaxed with density functional theory in a plane-wave PAW code, using PBE+D3, with spin. That is PBE, a GGA functional, with the D3(BJ) correction for dispersion forces. DFT starts from a learned potential's guess (PET-MAD or PET-OMat) where that lies near the starting structure, and from the starting structure too where the guess goes far. A few collinear magnetic orders are tried wherever a moment survives, and the relaxation keeps the starting symmetry unless such an order lowers it. All this is at 0 K, for perfectly ordered crystals, without zero-point energy, spin–orbit coupling or a Hubbard U."}, "values": {"volume_Å3_per_atom": 9.64, "density_g_per_cm3": 2.12, "formation_energy_eV_per_atom": -1.961, "band_gap_eV": 5.11, "least_direct_gap_eV": 5.24, "magnetic_order": "none"}, "structure": {"cell": {"a": 8.345, "b": 4.978, "c": 6.132, "beta": 114.75}, "sites": [["Li", "8f", 0.1967, 0.0537, 0.3347], ["C", "4e", 0, 0.5671, 0.25], ["O", "4e", 0, 0.8242, 0.25], ["O", "8f", 0.1474, 0.4359, 0.3123]], "relaxed_in": "PBE+D3", "starting_structure": "a measured one from the Crystallography Open Database", "before_relaxation": {"space_group": "C2/c", "cell": {"a": 8.353, "b": 4.974, "c": 6.189, "beta": 114.68}, "sites": [["Li", "8f", 0.1955, 0.0557, 0.3312], ["C", "4e", 0, 0.5676, 0.25], ["O", "4e", 0, 0.8231, 0.25], ["O", "8f", 0.1468, 0.4366, 0.3136]]}}, "measured": ["Measured at an unlisted temperature: a = 8.353 Å, b = 4.974 Å, c = 6.189 Å and β = 114.68° (Idemoto et al., Journal of Physics and Chemistry of Solids, 1998; COD 9009642). The relaxed volume is 1.0% smaller. In the measured cell, the relaxed fractional coordinates put every atom within 0.03 Å of its measured place."], "notes_on_the_results": {"notes": ["Relaxed Li₂CO₃: space group C2/c, 12 atoms in the primitive cell, 9.64 Å³ per atom, 2.12 g/cm³", "Neighbours: Li has 4 O at 1.89 to 2.01 Å [LiO₄ tetrahedron, angles 94 to 116°]. C has 3 O (1 at 1.28 and 2 at 1.30 Å). O1 has 1 C at 1.28 Å and 2 Li at 1.89 Å. O2 has 1 C at 1.30 Å and 3 Li (1 at 1.94, 1 at 1.96 and 1 at 2.01 Å). The shortest Li–Li distance is 2.69 Å.", "Formation energy: −1.961 eV per atom, from bcc Li (space group Im-3m), graphite (space group P6_3/mmc) and O₂ molecules.", "Magnetism: no moments survive from a start with parallel spins.", "Band gap (PBE+D3): 5.11 eV, indirect, from a point near k = (0, 0.67, 0) to Γ. The least direct gap is 5.24 eV, at a point near k = (0.29, 0, −0.14). Here k is in the reciprocal axes of the conventional cell."]}, "run_times": {"this_calculation": ["PBE+D3 single point, 2 runs (12 atoms): 4 s (72 k-points, spin-polarised) and 4 s (320 k-points) on 4 vCPUs (AMD EPYC).", "PBE+D3 relaxation (12 atoms, 72 k-points, 6 steps): 7 s on 4 vCPUs (AMD EPYC).", "PBE+D3 single point with band energies, 3 runs (12 atoms, 72 k-points): from 2 s (bands at 27 k-points) to 4 s (bands at 139 k-points) on 4 vCPUs (AMD EPYC), summing to 8 s.", "s-dftd3, D3 dispersion energies at several volumes (12 atoms): 1 s on 4 vCPUs (AMD EPYC).", "Together these used 96 vCPU-seconds."]}}